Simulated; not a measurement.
{"material": "amorphous SiO₂/largely crystalline HfO₂ with an oxide layer of 75% Ac and 25% Ce", "family": "dipole layers between amorphous silica and largely crystalline hafnia", "design": {"dopant": "Ac", "codopant": "Ce", "share": 25}, "added_cations_1e14_per_cm2": {"Ac": 5.44, "Ce": 1.81}, "method": "Learned potentials made this structure. NEP89 quenched the two films, and PET-MAD relaxed them, and then, with every mass set to 25 u, melted the middle of the stack at 5000 K, held it at 3200 K for 4.5 ps, cooled it to 1400 K in 9 ps and then to 100 K, and relaxed it. r²SCAN at 500 eV (PAW, Γ point, dipole correction) then relaxed it for up to 12 steps, towards 0.12 eV/Å. Atoms tagged 0 stayed where the potentials put them, and those tagged 2 moved as one body. The undoped stacks' and crystalline oxides' values were calculated beforehand in the DFT code, with the same PAW files. A threshold shift is the vacuum step of a blank, which is the same stack with a layer of HfO₂, less this stack's.", "check_against_measurements": "This method missed its check: for six elements, differences between mean shifts were 0.32 V off, where 0.25 was allowed and predicting no change gives 0.44. That supports a large change's direction, and not its size. The other quantities are unchecked. No measured shift was compared for Ac. No measured shift was compared for Ce.", "limits": "There is no silicon channel, gate metal or fixed charge, and the layer was put at the interface by hand. The potentials have no explicit long-range electrostatics. PET-MAD's energies favour large dipoles more than r²SCAN's do, so it probably exaggerates differences between layers. The slab's free faces can set its gap. The melt's height is fixed by an assumed volume for each oxide, which the added thickness mostly repeats.", "note": "This is one small glass. Its step scatters from glass to glass by 0.6 to 1.2 V, depending on the layer, so only the mean of many is a prediction. A state's shares are as the DFT code divides it among the atoms, and another division would give other shares.", "zero_of_the_shifts": "The blank only adds HfO₂ to HfO₂, which should shift nothing, yet its vacuum step lies 0.26 ± 0.05 V from that of the stack with no layer, for an unknown cause. So the zero of these shifts is unsure by about that much, and those from the blank were mostly more negative than the measured ones.", "threshold_shift_of_all_cells_V": {"mean": -0.518, "standard_error": 0.067, "cells": 126, "mean_from_the_stack_with_no_layer": -0.249}, "r2SCAN": {"vacuum_step_hafnia_less_silica_eV": 0.019, "slab_gap_eV": 0.749, "highest_filled_state_shares": {"O": 0.96, "Si": 0.0, "Hf": 0.03, "Ac": 0.01, "Ce": 0.0}, "lowest_empty_state_shares": {"O": 0.03, "Si": 0.0, "Hf": 0.0, "Ac": 0.0, "Ce": 0.97}, "threshold_shift_V": -1.539, "largest_force_left_eV_per_angstrom": 0.29, "dopants": {"Ac": {"effective_coordination_number": 6.05, "oxygen_bond_angstrom": 2.563, "share_of_its_oxygens_on_Si": 0.27, "share_of_its_oxygens_on_Hf": 0.7}, "Ce": {"effective_coordination_number": 3.95, "oxygen_bond_angstrom": 2.15, "share_of_its_oxygens_on_Si": 0.56, "share_of_its_oxygens_on_Hf": 0.33}}, "Si_O_Si_bridges": 42, "oxygens_on_one_Si": 12, "O_O_bonds": 0}, "structure_from_the_learned_potentials": {"cell_angstrom": [10.5, 10.5, 30.0], "elements": "O Si O Si O O O Si O O Si Si O O Si Si O Si O Si O O O O O O Si O O Si Si O Si O O O O O O O O O Si O Si Si Si Si O O O O O O O O Si Si O O O O Si Si O O Si O O O O Si O O Hf O Hf O O O O O O O Hf Hf O Hf O O O O O O O O O O O Hf O Hf O O O Hf Hf O Hf O Hf O O O O Hf O O O O O Hf Hf Hf O Hf O Hf O O O O O Hf Hf O Hf Hf Hf O Hf O Hf O O Ac O Ce Ac Ce Ac O O Ac O Ac O O O O O Ac O O O", "tags": "100110101110011100010110001110011100100000011001011110001000101100111110121121111111111222122111222222212111222122212121222111112221211222211122111111111111111111111", "positions_angstrom": [[4.123, 6.172, 16.936], [8.084, 5.656, 6.68], [2.458, 1.23, 7.876], [3.246, 2.414, 11.314], [4.027, 5.916, 9.948], [4.621, 7.228, 5.585], [1.746, 7.305, 10.888], [8.967, 0.831, 7.265], [3.457, 6.134, 12.483], [5.918, 5.559, 11.719], [4.337, 5.326, 11.404], [7.81, 8.662, 6.882], [7.625, 8.585, 8.515], [8.253, 6.671, 10.755], [2.462, 7.423, 12.357], [6.54, 9.149, 9.627], [8.011, 5.58, 8.309], [2.859, 3.557, 5.847], [8.404, 7.239, 6.353], [4.53, 7.674, 16.584], [5.014, 1.647, 7.323], [3.315, 8.371, 15.742], [0.15, 5.039, 12.638], [6.356, 9.006, 6.25], [0.539, 3.223, 8.045], [4.599, 8.04, 8.049], [5.92, 1.114, 11.236], [9.447, 4.437, 10.329], [5.969, 7.838, 10.384], [5.016, 5.669, 5.999], [3.93, 6.607, 8.475], [0.265, 5.37, 15.304], [1.246, 7.394, 9.332], [4.254, 1.124, 11.266], [9.648, 1.973, 6.316], [4.716, 5.544, 7.577], [0.911, 0.664, 10.646], [10.43, 6.488, 9.033], [6.643, 5.344, 5.915], [5.637, 10.237, 8.838], [2.336, 6.854, 8.233], [2.965, 3.714, 7.459], [6.07, 1.26, 8.47], [6.751, 10.161, 10.997], [6.791, 6.909, 11.461], [10.417, 3.417, 6.526], [4.815, 8.59, 6.519], [0.661, 1.359, 12.096], [9.85, 0.458, 8.559], [9.456, 9.436, 10.67], [3.161, 8.789, 12.805], [4.126, 3.736, 11.731], [1.059, 0.719, 16.363], [3.967, 4.629, 5.252], [7.546, 1.38, 7.823], [0.984, 8.976, 9.124], [0.1, 6.107, 13.863], [3.644, 0.997, 6.734], [3.87, 9.921, 6.304], [9.304, 4.615, 6.295], [8.175, 4.254, 12.682], [1.226, 3.705, 5.544], [9.034, 5.806, 9.569], [9.541, 4.061, 11.916], [8.76, 9.914, 6.477], [3.258, 1.998, 5.488], [0.056, 10.138, 9.722], [6.94, 7.758, 12.82], [6.182, 2.037, 9.906], [1.281, 7.201, 13.492], [2.103, 2.093, 12.432], [2.073, 2.758, 8.411], [0.214, 0.22, 13.17], [3.246, 9.1, 22.926], [9.48, 3.594, 19.4], [8.456, 7.87, 21.011], [1.494, 7.985, 23.211], [4.778, 8.648, 17.864], [8.769, 5.235, 20.469], [0.458, 8.526, 15.883], [7.03, 7.013, 18.809], [7.033, 10.218, 19.262], [2.048, 9.25, 18.682], [6.14, 0.34, 16.248], [7.784, 7.535, 15.356], [3.209, 5.28, 20.646], [5.048, 7.868, 21.071], [10.245, 0.072, 24.314], [8.493, 4.17, 24.74], [4.992, 4.169, 24.748], [10.125, 2.143, 18.124], [8.496, 1.364, 24.689], [1.496, 9.424, 24.738], [1.506, 7.956, 21.141], [3.383, 3.827, 19.262], [1.186, 5.0, 20.678], [10.244, 9.1, 22.925], [8.493, 9.422, 24.74], [4.994, 6.612, 24.69], [3.246, 5.32, 24.316], [10.241, 1.322, 22.73], [3.246, 0.069, 24.317], [1.491, 6.614, 24.683], [10.14, 7.416, 18.935], [1.49, 1.365, 24.687], [6.699, 1.353, 20.554], [10.32, 6.482, 20.687], [7.969, 9.532, 14.464], [6.744, 0.07, 24.316], [3.247, 3.85, 22.925], [8.492, 2.734, 23.214], [7.766, 5.545, 15.815], [6.74, 3.851, 22.927], [3.246, 1.323, 22.734], [4.995, 9.421, 24.744], [3.57, 1.866, 19.88], [6.739, 6.574, 22.734], [3.461, 1.23, 17.874], [6.742, 9.101, 22.924], [1.651, 1.489, 20.049], [10.244, 6.572, 22.73], [8.493, 7.985, 23.214], [6.743, 5.319, 24.318], [5.303, 0.092, 18.024], [4.325, 10.44, 20.042], [8.445, 8.542, 18.986], [5.063, 2.448, 21.173], [0.977, 0.487, 18.431], [1.497, 4.172, 24.74], [3.245, 6.573, 22.733], [4.998, 1.364, 24.692], [0.028, 4.806, 17.969], [8.496, 6.611, 24.684], [9.247, 4.359, 16.466], [6.616, 6.609, 20.671], [10.245, 3.848, 22.925], [4.994, 7.983, 23.215], [1.496, 2.734, 23.213], [10.245, 5.32, 24.313], [5.304, 5.168, 20.438], [3.199, 8.646, 20.206], [4.956, 3.449, 15.89], [4.993, 2.733, 23.217], [6.743, 1.325, 22.732], [8.282, 8.504, 16.931], [5.249, 9.811, 14.063], [8.587, 2.774, 15.443], [8.969, 9.077, 12.659], [2.847, 2.502, 15.959], [1.708, 9.64, 14.821], [8.715, 0.541, 16.488], [2.503, 2.875, 9.953], [8.325, 2.424, 20.74], [1.446, 6.917, 17.41], [3.413, 0.664, 14.706], [6.629, 3.47, 14.157], [8.045, 3.882, 18.075], [5.803, 1.994, 18.834], [3.098, 6.764, 19.412], [6.332, 1.469, 12.745], [9.728, 10.088, 18.582], [5.65, 4.524, 18.01], [9.278, 7.064, 13.928], [5.801, 7.753, 15.52], [10.042, 2.513, 12.008]]}, "structure_after_r2SCAN": {"cell_angstrom": [10.5, 10.5, 30.0], "elements": "O Si O Si O O O Si O O Si Si O O Si Si O Si O Si O O O O O O Si O O Si Si O Si O O O O O O O O O Si O Si Si Si Si O O O O O O O O Si Si O O O O Si Si O O Si O O O O Si O O Hf O Hf O O O O O O O Hf Hf O Hf O O O O O O O O O O O Hf O Hf O O O Hf Hf O Hf O Hf O O O O Hf O O O O O Hf Hf Hf O Hf O Hf O O O O O Hf Hf O Hf Hf Hf O Hf O Hf O O Ac O Ce Ac Ce Ac O O Ac O Ac O O O O O Ac O O O", "tags": "100110101110011100010110001110011100100000011001011110001000101100111110121121111111111222122111222222212111222122212121222111112221211222211122111111111111111111111", "positions_angstrom": [[4.05, 6.016, 16.652], [8.084, 5.656, 6.68], [2.458, 1.23, 7.876], [3.264, 2.434, 11.309], [4.048, 5.908, 9.932], [4.621, 7.228, 5.585], [1.766, 7.287, 10.865], [8.967, 0.831, 7.265], [3.499, 6.196, 12.47], [5.934, 5.572, 11.715], [4.352, 5.354, 11.404], [7.81, 8.662, 6.882], [7.625, 8.585, 8.515], [8.253, 6.665, 10.727], [2.478, 7.47, 12.33], [6.542, 9.146, 9.623], [8.011, 5.58, 8.309], [2.859, 3.557, 5.847], [8.404, 7.239, 6.353], [4.477, 7.536, 16.408], [5.014, 1.647, 7.323], [3.276, 8.36, 15.661], [0.145, 5.144, 12.501], [6.356, 9.006, 6.25], [0.539, 3.223, 8.045], [4.599, 8.04, 8.049], [5.938, 1.123, 11.216], [9.423, 4.405, 10.263], [5.976, 7.838, 10.372], [5.016, 5.669, 5.999], [3.93, 6.607, 8.475], [0.111, 5.482, 15.15], [1.245, 7.392, 9.336], [4.276, 1.145, 11.244], [9.648, 1.973, 6.316], [4.716, 5.544, 7.577], [0.905, 0.68, 10.616], [10.43, 6.488, 9.033], [6.643, 5.344, 5.915], [5.637, 10.237, 8.838], [2.336, 6.854, 8.233], [2.965, 3.714, 7.459], [6.07, 1.26, 8.47], [6.786, 10.172, 10.959], [6.815, 6.916, 11.452], [10.417, 3.417, 6.526], [4.815, 8.59, 6.519], [0.673, 1.391, 12.063], [9.85, 0.458, 8.559], [9.45, 9.411, 10.66], [3.142, 8.866, 12.697], [4.137, 3.76, 11.728], [0.946, 0.644, 16.509], [3.967, 4.629, 5.252], [7.546, 1.38, 7.823], [0.984, 8.976, 9.124], [0.055, 6.228, 13.716], [3.644, 0.997, 6.734], [3.87, 9.921, 6.304], [9.304, 4.615, 6.295], [8.191, 4.284, 12.637], [1.226, 3.705, 5.544], [9.036, 5.803, 9.566], [9.547, 4.098, 11.868], [8.76, 9.914, 6.477], [3.258, 1.998, 5.488], [0.056, 10.133, 9.725], [6.946, 7.784, 12.799], [6.195, 2.053, 9.89], [1.322, 7.238, 13.464], [2.116, 2.096, 12.4], [2.073, 2.758, 8.411], [0.16, 0.257, 13.109], [3.291, 8.75, 22.737], [9.651, 3.418, 19.282], [8.504, 7.58, 20.816], [1.539, 7.636, 23.022], [4.764, 8.366, 17.795], [8.699, 4.994, 20.387], [0.376, 8.487, 15.792], [6.977, 6.638, 18.652], [7.102, 9.96, 19.048], [2.052, 8.918, 18.601], [6.049, 0.133, 16.172], [7.678, 7.419, 15.111], [3.174, 4.93, 20.421], [5.11, 7.497, 20.899], [10.29, -0.277, 24.125], [8.538, 3.82, 24.551], [5.037, 3.82, 24.558], [9.965, 1.683, 18.453], [8.541, 1.015, 24.5], [1.541, 9.074, 24.549], [1.552, 7.532, 20.935], [3.352, 3.44, 19.08], [0.998, 4.63, 20.27], [10.289, 8.75, 22.736], [8.538, 9.072, 24.551], [5.039, 6.263, 24.501], [3.291, 4.97, 24.127], [10.286, 0.973, 22.54], [3.291, -0.28, 24.128], [1.536, 6.264, 24.494], [9.999, 6.9, 18.626], [1.535, 1.016, 24.498], [6.817, 1.117, 20.38], [10.312, 6.277, 20.492], [7.933, 9.605, 14.403], [6.789, -0.279, 24.127], [3.292, 3.5, 22.736], [8.538, 2.385, 23.025], [7.667, 5.471, 15.589], [6.785, 3.501, 22.738], [3.291, 0.974, 22.545], [5.04, 9.071, 24.554], [3.574, 1.494, 19.883], [6.784, 6.224, 22.545], [3.43, 0.896, 17.904], [6.787, 8.752, 22.735], [1.668, 1.179, 20.128], [10.289, 6.223, 22.541], [8.538, 7.636, 23.025], [6.788, 4.969, 24.129], [5.279, -0.163, 17.944], [4.377, 10.099, 19.96], [8.374, 8.187, 18.76], [5.145, 2.143, 21.008], [0.941, 0.147, 18.515], [1.542, 3.822, 24.551], [3.29, 6.224, 22.544], [5.043, 1.014, 24.503], [0.277, 4.173, 17.526], [8.54, 6.262, 24.495], [9.217, 4.271, 16.276], [6.746, 6.105, 20.516], [10.29, 3.498, 22.736], [5.039, 7.633, 23.026], [1.541, 2.385, 23.024], [10.29, 4.97, 24.124], [5.245, 4.844, 20.287], [3.336, 8.263, 20.018], [4.894, 3.26, 15.825], [5.038, 2.383, 23.028], [6.788, 0.975, 22.543], [8.147, 8.316, 16.736], [5.083, 9.857, 14.057], [8.57, 2.685, 15.352], [8.821, 9.341, 12.646], [2.682, 2.511, 16.287], [1.62, 9.694, 14.857], [8.612, 0.468, 16.651], [2.526, 2.888, 9.938], [8.371, 2.249, 20.688], [1.459, 6.759, 17.188], [3.18, 0.677, 14.745], [6.53, 3.522, 14.061], [8.184, 3.809, 17.939], [5.922, 1.731, 18.673], [3.132, 6.383, 19.189], [6.382, 1.437, 12.71], [9.773, 9.614, 18.507], [5.685, 4.323, 17.83], [9.276, 7.238, 13.685], [5.71, 7.686, 15.318], [10.08, 2.561, 11.964]]}, "run_times": ["melt and quench of 2 cells with the learned potential PET-MAD, 64 runs (165 atoms): 2,107 to 7,137 s each on 4 vCPUs (AMD EPYC, Intel Xeon).", "r²SCAN relaxation, 128 runs (165 atoms): 450 to 18,720 s each on 16 vCPUs (AMD EPYC, Intel Xeon).", "HSE06 single point, 4 runs (165 atoms): 809 to 3,202 s each on 16 vCPUs (AMD EPYC, Intel Xeon)."]}